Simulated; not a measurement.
{"formula": "LiInSe2", "space_group": "I-42d", "property": "second-order optical susceptibility", "method": {"name": "r²SCAN perturbation theory to third order, for the electrons at low frequency with the ions held, on the structure from r²SCAN+rVV10", "program": "The DFT code, with our own scripts for the figures over directions", "known_error": "In our tests on 17 crystals with gaps over 1.5 eV in r²SCAN, a main entry was typically 15% from the one measured with infrared light and at worst 3 times it, in NaNO₂, and small entries were far rougher."}, "notes": ["The response has local fields but no excitons, and keeps r²SCAN's own gap, which is about 2.2 eV on its k-mesh, though a mesh can miss the band edges.", "d is half of χ⁽²⁾, in Voigt's notation with x, y and z along a, b and c. Symmetry, and Kleinman's at low frequency, gives the entries that aren't listed, and all change sign in the inverted crystal.", "A powder's d is Kurtz and Perry's root mean square over orientations, which ignores phase matching. The largest d is a size, without its sign.", "A direction in square brackets is a lattice vector's.", "The remaining notes are on the crystal's structure and ground state.", "The gap in r²SCAN+rVV10 is typically 20 to 30% too narrow, by our tests."], "values": {"powder_d_pm_per_V": 16.8, "largest_d_with_pump_and_harmonic_polarised_alike_pm_per_V": 23.0, "light_polarised_for_that_d": "along [221]", "d_pm_per_V": {"d14": 19.9}, "refractive_indices_for_light_polarised": {"across c": 2.293, "along c": 2.362}, "miller_ratio_pm_per_V": 0.202}, "measured": ["Measured on LiInSe2 (Pna21): refractive index 2.3486 (single crystal, at 1000 nm, greatest principal value, as-grown crystal, n_Z).", "Measured on LiInSe2 (Pna21): refractive index 2.4758 (single crystal, at 600 nm, greatest principal value, as-grown crystal, n_Z).", "Measured on LiInSe2 (Pna21): refractive index 2.2566 (single crystal, at 10000 nm, greatest principal value, as-grown crystal, n_Z).", "Measured on LiInSe2 (Pna21): refractive index 2.3818 (single crystal, at 650 nm, least principal value, as-grown crystal, n_X).", "Measured on LiInSe2 (Pna21): refractive index 2.4422 (single crystal, at 650 nm, greatest principal value, as-grown crystal, n_Z)."], "structure": {"cell": {"a": 5.948, "c": 11.687}, "sites": [["Li", "4a", 0, 0, 0], ["In", "4b", 0, 0, 0.5], ["Se", "8d", 0.241, 0.25, 0.125]], "relaxed_in": "r²SCAN+rVV10", "starting_structure": "a calculated one from the Materials Project"}, "ground_state": {"method": "r²SCAN+rVV10", "program": "dft", "energy_above_hull_meV_per_atom": 0, "magnetic_order": "none"}, "notes_on_the_results": {"notes": ["Miller's ratio is the powder's d over the cube of the mean linear susceptibility. The run bounds its own numerical error at 0.06 pm/V in an entry of d."]}, "run_times": {"this_property": ["r²SCAN DFPT Raman tensors and χ⁽²⁾ with their ground state (8 atoms, 4×4×4 k-mesh, 6×6×6 k-mesh for the density and further k-points of its own for the field's response): 65 s on 16 vCPUs (AMD EPYC)."]}}